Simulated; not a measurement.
{"formula": "YAlO3", "space_group": "Pnma", "property": "the electronic and static permittivities, Born charges and optical vibrations at Γ", "method": {"name": "the dielectric response, starting from the crystal as relaxed in HSE06", "program": "our DFT code", "run_in": "HSE06", "as_run": ["Our DFT code calculated the response to a field and the vibrations at Γ by perturbation theory in HSE06, for the relaxed crystal. The force constants come from a coarser k-mesh than usual, and are corrected by the change that r²SCAN shows between the two."], "by_quantity": ["birefringence: HSE06, of the electrons alone, at long wavelengths; in size", "refractive index: HSE06, of the electrons alone, at long wavelengths"], "in_general": "Perturbation theory gives the electronic permittivity and, except in most magnets, the Born charges. Where it can't take the ground state's functional, another stands in. Harmonic vibrations give the ions' part. Against measurements, r²SCAN's electronic permittivity was typically 5% off (HSE06's 2%), at worst 31% high or 66% low, and the top frequency 3%. Across 120 crystals, r²SCAN's static permittivity was typically 4% off below 20, and 21% above. Our DFT code gives the electrons' response and force constants. A repeat uses VASP. Our own scripts take slopes where runs give only forces or Berry phases, impose symmetry and sum rules, find the modes, and apply Gonze and Lee's formulas."}, "notes": ["Our DFT code calculated the response to a field and the vibrations at Γ by perturbation theory in HSE06, for the relaxed crystal. The force constants come from a coarser k-mesh than usual, and are corrected by the change that r²SCAN shows between the two."], "values": {"electronic_permittivity": 3.7, "static_permittivity": 16.6, "refractive_index": 1.925, "birefringence": 0.026, "lowest_optical_vibration_at_Γ_in_cm⁻¹": 129, "highest_vibration_at_Γ_without_the_longitudinal_shift_in_cm⁻¹": 739, "highest_vibration_at_Γ_with_the_longitudinal_shift_in_cm⁻¹": 770}, "structure": {"cell": {"a": 5.328, "b": 7.36, "c": 5.166}, "sites": [["Y", "4c", 0.0549, 0.25, 0.4873], ["Al", "4a", 0, 0, 0], ["O", "4c", 0.4769, 0.25, 0.5856], ["O", "8d", 0.2055, 0.5451, 0.7052]], "relaxed_in": "HSE06", "starting_structure": "a calculated one from the Materials Project"}, "notes_on_the_results": {"notes": ["Electronic permittivity ε∞, with the ions held: 3.71 along a, 3.65 along b and 3.75 along c, with a mean of 3.70. Well below the gap and above the vibrations, the mean gives a refractive index of 1.925, and the birefringence is 0.026.", "Born charges in e, as means over directions: Y +3.84, Al +2.98, O1 −2.28 (principal values −2.52, −2.35 and −1.97), O2 −2.27.", "Static permittivity, with the ions free and the cell held: 15.8 along a, 16.6 along b and 17.4 along c, with a mean of 16.6. Of the 12.9 that the ions add to the mean, 2.81 comes from the vibration at 221 cm⁻¹ (kinetic energy 54% O and 36% Y), 2.74 from that at 233 cm⁻¹ (45% O, 42% Y and 13% Al) and 2.10 from that at 255 cm⁻¹ (46% Y, 39% O and 15% Al). The lowest vibration that adds 0.1 or more is at 164 cm⁻¹ (83% Y and 12% Al), and adds 0.19. The polar vibrations' mean frequency, weighted by what each adds and taken over inverse squares, is 269 cm⁻¹.", "Optical vibrations at Γ, without the longitudinal shift, run from 129 to 739 cm⁻¹, and number 57. The lowest one's kinetic energy is 89% Y, and the highest one's 100% O. With the field that a long polar wave brings, the highest frequency in any direction is 770 cm⁻¹, and that vibration's kinetic energy is 62% O and 34% Al."]}, "run_times": {"this_calculation": ["Our DFT code, HSE06 DFPT Γ-point phonons with their ground state (20 atoms, 24 k-points): 3.2 min on 16 vCPUs (AMD EPYC).", "Our DFT code, r²SCAN DFPT Γ-point phonons with their ground state, 2 runs (20 atoms): 15 s (24 k-points) and 57 s (54 k-points) on 16 vCPUs.", "Our DFT code, HSE06 single point (20 atoms, 18 k-points): 15 s on 16 vCPUs (AMD EPYC).", "Our DFT code, HSE06 DFPT permittivity and Born charges with their ground state (20 atoms, 18 k-points): 1.9 min on 16 vCPUs (Intel Xeon).", "Together these used 1.8 vCPU-hours."]}}